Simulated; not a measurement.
{"formula": "Pb2FeIrO8", "space_group": "Cmmm", "property": "Bader charges", "method": {"name": "r²SCAN, with Bader's analysis of the density", "program": "our DFT code", "known_error": "In our tests on over 100 crystals, our DFT code's and VASP's mean charges of an element differed by 0.01 e in the median, and by about 0.3 e at most, in perchlorates, where our DFT code's match a calculation with all the electrons."}, "notes": ["Sites are numbered by element in the order of the structure's list, and are given only where an element's atoms differ by 0.05 e or more.", "A Bader charge is not an oxidation state: in a salt it's usually smaller, and in an alloy it also counts how the atoms share the space.", "Our own script averages the atoms' charges, and gives any maximum of the density on a bond between two like atoms of a non-metal or metalloid to those atoms.", "Electrons between the atoms, as in an electride, count as an atom's unless the density has a maximum there.", "The values leave out spin–orbit coupling.", "The remaining notes are on the crystal's structure and ground state.", "Without a U, r²SCAN can turn an insulating oxide or halide with moments into a metal.", "The magnetic orders were compared without spin–orbit coupling, which is strong on Ir, and can change which is lowest.", "r²SCAN can give a metal moments that are too large, or that the real one lacks, and can choose the wrong order."], "caution": "The crystal's structure or ground state is in some doubt; see the notes after the results.", "values": {"mean_charges_e": {"Pb": 2.16, "Fe": 1.91, "Ir": 2.11, "O": -1.04}, "charges_of_unlike_sites_e": {"O1": -1.11, "O2": -1.02, "O3": -1.02}, "mean_basin_volumes_Å3": {"Pb": 13.8, "Fe": 8.1, "Ir": 11.7, "O": 12.6}}, "structure": {"cell": {"a": 6.69, "b": 6.76, "c": 6.555}, "sites": [["Pb", "4k", 0, 0, 0.2463], ["Fe", "2b", 0.5, 0, 0], ["Ir", "2c", 0.5, 0, 0.5], ["O", "4g", 0.2119, 0, 0], ["O", "4h", 0.2125, 0, 0.5], ["O", "8n", 0, 0.3218, 0.2595]], "relaxed_in": "r²SCAN", "starting_structure": "a calculated one from the Alexandria database"}, "ground_state": {"method": "r²SCAN", "program": "our DFT code", "energy_above_hull_meV_per_atom": 96, "magnetic_order": "antiferromagnetic"}, "notes_on_the_results": {"notes": ["The remaining notes are on the crystal's structure and ground state.", "In its magnetic order, a distortion shifts atoms by up to 0.01 Å, which is averaged out in the structure that is given."]}, "run_times": {"this_property": ["Our DFT code, r²SCAN single point with Bader charges (24 atoms, 324 k-points, spin-polarised): 81 s on 16 vCPUs (Intel Xeon)."]}}